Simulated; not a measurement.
{"formula": "Ba3As2S7", "space_group": "C2/c", "property": "spin–orbit splittings at the band edges", "method": {"name": "r²SCAN with spin–orbit coupling", "program": "dft", "known_error": "In our tests on 11 semiconductors with no atom heavier than tellurium, r²SCAN's split-off energies were typically 5% under the measured ones (in Carrier and Wei, arXiv:cond-mat/0403409), while its gaps are usually too narrow, and its spin splittings have had only one test against measurement (Sakano et al., arXiv:1205.3005)."}, "notes": ["The bands, and so the gap, were made self-consistent with spin–orbit coupling, with no atom moved.", "The crystal has an inversion, which with time reversal keeps every level twofold, so no band's spins are split.", "Coordinates of k are in the reciprocal axes of the conventional cell.", "The remaining notes are on the crystal's structure and ground state.", "The gap in r²SCAN+rVV10 is typically 20 to 30% too narrow, by our tests."], "values": {"r²SCAN_gap_without_the_coupling_eV": 2.33, "r²SCAN_gap_with_the_coupling_eV": 2.32, "valence_top_at": "near k = (0.17, 0, 0.42)", "conduction_bottom_at": "near k = (0.42, 0, −0.33)", "valence_spin_splitting_meV": 0, "valence_spin_splitting_coefficient_α_eV_Å": 0, "conduction_spin_splitting_meV": 0, "conduction_spin_splitting_coefficient_α_eV_Å": 0}, "structure": {"cell": {"a": 18.323, "b": 12.146, "c": 13.07, "beta": 110.54}, "sites": [["Ba", "8f", 0.0964, 0.0055, 0.1698], ["Ba", "8f", 0.109, 0.495, 0.6811], ["Ba", "8f", 0.1309, 0.2594, 0.4415], ["As", "8f", 0.0779, 0.2886, 0.9143], ["As", "8f", 0.2206, 0.0168, 0.9831], ["S", "8f", 0.046, 0.25, 0.6179], ["S", "8f", 0.0544, 0.2592, 0.1788], ["S", "8f", 0.0756, 0.4749, 0.9136], ["S", "8f", 0.0875, -0.0024, 0.414], ["S", "8f", 0.1381, 0.2558, 0.1058], ["S", "8f", 0.2428, 0.0974, 0.6277], ["S", "8f", 0.2442, 0.1012, 0.3643]], "relaxed_in": "r²SCAN+rVV10", "starting_structure": "a guess, made by putting other elements into another crystal's structure, and relaxing or resizing it with learned potentials"}, "ground_state": {"method": "r²SCAN+rVV10", "program": "dft", "energy_above_hull_meV_per_atom": 7, "magnetic_order": "none"}, "notes_on_the_results": {"notes": ["Without the coupling, neither edge is a threefold level that lies clear of the other bands, so no split-off energy is given."]}, "run_times": {"this_property": ["r²SCAN single point, 2 runs (48 atoms): 11 s (9 k-points) and 25 s (30 k-points) on 16 vCPUs (AMD EPYC).", "r²SCAN single point with band energies, 3 runs (48 atoms, 9 k-points): from 38 s to 56 s (both of those: bands at 33 k-points) on 16 vCPUs (AMD EPYC), summing to 2.3 min.", "r²SCAN+SOC single point with band energies (48 atoms, 9 k-points, with a search for the band edges over many further k-points): 2.0 min on 16 vCPUs (AMD EPYC).", "Together these used 79 vCPU-minutes."]}}